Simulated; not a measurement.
{"formula": "Mg4Ga5Sn", "space_group": "P4/mmm", "property": "Mössbauer parameters", "of": {"nucleus": "119Sn"}, "method": {"name": "r²SCAN", "program": "dft", "known_error": "In our tests its isomer shifts missed 27 measured ones by 0.12 mm/s on average, and its splittings were typically a quarter off, and too large for tin(II)."}, "notes": ["The parameters are for atoms at rest. Velocities are for the γ ray of 23.87 keV. The splitting has the sign of eQVzz, for the excited level's tabulated quadrupole moment Q of −132 mb (Stone, IAEA, INDC(NDS)-0833, 2021).", "The isomer shift is against CaSnO₃ or SnO₂, from the density at the nucleus by a straight line that is fitted to the measured shifts of 27 sites. How well it ranks similar crystals hasn't been tested.", "Spin–orbit coupling is left out, which can move the gradients at and beside Sn. In our tests it moved some heavy elements' by next to nothing, and Bi's in Bi₂Se₃ by over half."], "caution": "The crystal's structure or ground state is in some doubt; see the notes after the results.", "values": {"sites": {"Sn": {"isomer_shift_mm_per_s": 2.79, "quadrupole_splitting_mm_per_s": -0.16, "Vzz_1e21_V_per_m2": 1.94, "asymmetry": 0, "Vzz_axis": "along c"}}}, "structure": {"cell": {"a": 3.116, "c": 20.044}, "sites": [["Mg", "2g", 0, 0, 0.0966], ["Mg", "2g", 0, 0, 0.2885], ["Ga", "1c", 0.5, 0.5, 0], ["Ga", "2h", 0.5, 0.5, 0.193], ["Ga", "2h", 0.5, 0.5, 0.387], ["Sn", "1b", 0, 0, 0.5]], "relaxed_in": "r²SCAN", "starting_structure": "a calculated one from the Alexandria database"}, "ground_state": {"method": "r²SCAN", "program": "dft", "energy_above_hull_meV_per_atom": 132, "magnetic_order": "none"}, "notes_on_the_results": {"notes": ["At Sn, a coarser mesh of k-points changes the quadrupole splitting by 0.04 mm/s.", "By Löwdin's projections, Sn's valence shell holds 1.54 s and 2.18 p electrons, of which the p orbital along the axis of Vzz holds 0.70 electrons, and the two across it 0.74 each on average. These counts move charge from anions to cations, so they compare only between sites with like neighbours, and to about 0.03 electron. In our tests an imbalance of under 0.2 electron followed the gradient poorly. In a few test crystals an s electron was worth about +3.6 mm/s of shift, and a p electron −0.4.", "The remaining notes are on the crystal's structure and ground state.", "The crystal's relaxation moved far from the starting structure."]}, "run_times": {"this_property": ["r²SCAN single point with electric field gradients (10 atoms, 2,028 k-points): 12 s on 16 vCPUs (AMD EPYC).", "r²SCAN single point with electric field gradients (10 atoms, 968 k-points): 34 s on 4 vCPUs (AMD EPYC).", "r²SCAN single point (10 atoms, 400 k-points): 19 s on 4 vCPUs (AMD EPYC).", "Together these used 6.7 vCPU-minutes."]}}